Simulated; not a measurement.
{"step": "Rh(cod)(Cp)* → Rh(Cp)* + cod*", "covered_by": "H*, 16 in the cell, or 10.2 a nm²", "abbreviations": {"cod": "1,5-cyclooctadiene, C8H12", "Cp": "cyclopentadienyl, C5H5"}, "face": "Rh(111)", "about": "Part of a network of reactions for the thermal atomic layer deposition of Rh on itself. The slab was cut from the crystal at rev-vdW-DF2's lattice (a = 3.811 Å), and is 6.6 Å thick, with its lowest 50% of atoms held. In rev-vdW-DF2's tests of this slab with Cl, CO and an adatom, a finer k-mesh than the energies' moved an energy of adsorption by up to 0.01 eV (0.6%), a wider cell (where the site was the same) by 0.04 eV (2.1%), and more held layers by 0.06 eV (3.0%), where the percentages are of those energies' mean size. The clean slab has no moment in rev-vdW-DF2, but r²SCAN+rVV10 has a magnetic state that is 3 meV an atom lower, which isn't used.", "method": "Plane-wave PAW DFT in our DFT code. rev-vdW-DF2 made the structures and vibrations, from starts that learned potentials proposed, and r²SCAN+rVV10, optB88-vdW and RPBE are single points on those structures. optB88-vdW is close kin to rev-vdW-DF2, so their agreement shows little. RPBE has no dispersion, so it binds large fragments too weakly, to the slab and to each other. A star marks what is adsorbed. Energies are electronic, with no zero-point energy unless they say so. PET-MAD ran with D3 dispersion. The slab is Rh100, with its lowest 50 atoms held, in a cell of 1.57 nm² by 30 Å, with a dipole correction. Its k-mesh is 2×2 shifted for structures and 3×3 for energies, which are extrapolated from a Gaussian smearing of 0.2 eV. Each energy had a search for lower electronic states. rev-vdW-DF2's also tested for a magnet, and the other methods have spin only where it found one. In a bond or a structure the slab's atoms are marked (s) and the layer's (l), and z is from the slab's highest atom under the layer alone. Atoms count as bonded within 1.22 times the sum of their covalent radii plus 0.1 Å, and hollows of different stacking aren't told apart. Wavenumbers are with the slab held still, so by the reduced mass the stretch of a bond to one of its atoms is too low, by up to about half where that atom is much the lighter. The layer is held still too, so the stretch of a heavy atom's bond to one of its light atoms can be several times too low. The layer's copies are spectators, and whatever the equation names is added to them. Every structure has that same count, which stay whole on the slab but are arranged anew, and its energy is taken against the layer alone, as its own search arranged it, which needn't be the lowest way. What is added can squeeze the spectators into the rest of a small cell, which can cost more than on a wide face at this coverage. Only a metal atom that is added, bare or in a complex, may bond to spectators, and not if one of its ligands is their like. Any other bond to one counts as another species, and so as another step. Whether such a layer would form, or last at a process's temperature, isn't tested here. Each reactant and product is at its lowest found, in a cell of its own with the whole layer. But Rh(cod)(Cp)* was sought by landing the free molecule, so a lower form may lie behind a barrier. A path may pass through such a form, and the values still count from the given one.", "the_layer_alone_in_rev-vdW-DF2": {"copies_by_their_bonds": {"H to 3 Rh": 16}}, "search": "The learned potential PET-MAD began 32 scans, tried tops in 112 further arrangements of the spectators, and refined the lowest. DFT tried 3 of its lowest paths, and a lower one may exist. Moves between sites, of the spectators too, are taken to be faster than the step.", "known_errors": ["Against 15 barriers of small molecules on Ru, Rh, Ir and NiAl, derived from measurements (three are those of functionals that match molecular beams, one of them RPBE), the mean absolute error was 0.41 eV (46% of the mean size) in rev-vdW-DF2, 0.50 (55%) in r²SCAN+rVV10, 0.35 (39%) in optB88-vdW and 0.16 (18%) in RPBE. On average rev-vdW-DF2 put the 7 from the gas 0.56 eV (77%) too low, the 5 splittings on the surface 0.29 eV (31%) too low and the 3 recombinations 0.28 eV (22%) too high. In rev-vdW-DF2, 29 differences between them of over 0.2 eV (0.87 on average) were 58% off, and 86% had the right sign. So rev-vdW-DF2 missed our pass mark (0.2 eV and 25%, with differences under 50% off and 85% right in sign). RPBE met it. Trends between faces are barely tested. No measured case had a halogen, a precursor or a large ligand, or was on Mo or a silicide.", "In all 26 whole reactions that were checked against tabulated enthalpies (of metal halides, carbonyls and RuO₄), all four methods put the way from the gaseous precursor to the film too far uphill, by a mean 1.6 to 1.9 eV a molecule (47% to 57% of the mean size). Their spread doesn't show this error, and how it's shared among the steps is unknown.", "That check is of clean faces. Among spectators only two values were checked, water's binding among O on Ru and CO's barrier to burning among O on Rh (with 0.44 of a layer, against the measured 0.5), and the mean absolute error was 0.18 eV (20% of the mean size) in rev-vdW-DF2, 0.33 (37%) in r²SCAN+rVV10, 0.18 (21%) in optB88-vdW and 0.27 (30%) in RPBE. These are too few for a pass.", "A lower arrangement may exist. A fragment that is no step's reactant has seldom had such a start.", "Of 161 random states and tops on covered faces, a search twice as long from another seed found one lower by over 0.1 eV for 29 (18%), by 1.12 eV at most, and only a higher one for 25. It found one for 1 of the 2 that had none.", "In 14 random cases with no spin in the narrower cells, VASP's r²SCAN+rVV10 gave the saddles' heights over their two ends within 0.008 eV of this program's on average (1.0% of their mean size), and 0.04 eV at worst."], "outcome": "The top is a saddle that was converged on DFT's forces, with a negative curvature along its mode. DFT relaxations from its two sides gave the structures before and after it. Those could stop at 0.05 eV/Å, so either may be a shelf and no true minimum. It's the highest point of a path of several stages, not all of which DFT followed. The reactants are still whole on both sides of this saddle, so it only changes how they're bound. A further search went on from there towards the products, and its top lies 0.88 eV lower in rev-vdW-DF2.", "top_above_the_reactants_eV": {"covered": {"rev-vdW-DF2": 1.64, "r²SCAN+rVV10": 1.72, "optB88-vdW": 1.49, "RPBE": 1.97, "range": "0.48 eV, 28% of their mean size (0.23 eV without RPBE)"}, "clean": {"rev-vdW-DF2": 1.72, "r²SCAN+rVV10": 1.81, "optB88-vdW": 1.58, "RPBE": 2.06}}, "top_above_the_free_molecule_eV": {"covered": {"rev-vdW-DF2": 0.28, "r²SCAN+rVV10": -0.06, "optB88-vdW": 0.16, "RPBE": 2.4, "range": "2.46 eV, 339% of their mean size (0.34 eV without RPBE)", "signs": "differ"}, "clean": {"rev-vdW-DF2": 0.18, "r²SCAN+rVV10": -0.12, "optB88-vdW": 0.08, "RPBE": 2.24}}, "rise_of_the_top_from_the_clean_face_eV": {"rev-vdW-DF2": 0.1, "r²SCAN+rVV10": 0.06, "optB88-vdW": 0.08, "RPBE": 0.16, "range": "0.10 eV, of values near zero (0.04 eV without RPBE)", "signs": "agree"}, "rates": {"about": "By transition-state theory, at kT/h over the highest in free energy of the top and the two sides, with no tunnelling, diffusion or count of equivalent paths. Where two fragments meet, a constant is per site, and is to be multiplied by both coverages. The adsorbate's atoms vibrate harmonically on a rigid slab, with imaginary modes and those under 50 cm⁻¹ raised to that, which understates the entropy of what is loosely bound. They leave out the layer's own vibrations and the entropy of its arrangements. The products apart have no energy here, so no rise to them is counted.", "°C": [200, 300, 400], "forward": {"rev-vdW-DF2_zero_point_change_to_the_top_eV": -0.14, "rev-vdW-DF2_prefactor_over_the_top_at_300_°C_per_s": "2.8e+13", "log10_rate_constant_per_s": {"rev-vdW-DF2": [-2.6, 0.2, 2.3], "r²SCAN+rVV10": [-3.5, -0.5, 1.7], "optB88-vdW": [-1.0, 1.6, 3.4], "RPBE": [-6.1, -2.6, -0.2], "range": [5.1, 4.2, 3.6], "range_without_RPBE": [2.5, 2.1, 1.7]}}, "from_the_gas": {"about": "Of an ideal gas that is trapped at every collision, and then either leaves or takes this step, on 15 sites a nm². It assumes a free way to where the path begins, which may be a ready hole in the layer, so the real chance may be orders of magnitude lower.", "collisions_per_site_and_s_at_10_Pa": [4900.0, 4400.0, 4100.0], "log10_chance_per_collision_if_the_way_in_is_free": {"rev-vdW-DF2": [-6.3, -5.9, -5.5], "r²SCAN+rVV10": [-2.7, -2.9, -3.0], "optB88-vdW": [-5.0, -4.8, -4.6], "RPBE": [-28.9, -24.5, -21.4], "range": [26.2, 21.6, 18.4], "range_without_RPBE": [3.6, 3.0, 2.5]}}}, "in_rev-vdW-DF2": {"apart": {"Rh(cod)(Cp)*": "C to 1 Rh (×5)"}, "along_the_path": {"before": {"eV_against_the_top_on_the_structures_mesh": -1.39, "parting_Rh1–C14_Å": 2.11, "bonded": "no bond to the slab"}, "top": {"eV_against_the_top_on_the_structures_mesh": 0.0, "parting_Rh1–C14_Å": 2.22, "bonded": "C to 1 Rh (×2); H to 1 Rh"}, "after": {"eV_against_the_top_on_the_structures_mesh": -0.99, "parting_Rh1–C14_Å": 2.23, "bonded": "Rh to 2 Rh; C to 1 Rh (×2); H to 1 Rh"}}, "at_the_top": {"bonds_to_the_slab_Å": {"C12–Rh(s)": [2.13], "C14–Rh(s)": [2.24], "H15–Rh(s)": [1.96]}, "own_bonds_Å": {"C2–C4": 1.36, "C4–C6": 1.5, "C6–C9": 1.54, "Rh1–C12": 2.41, "C9–C12": 1.53, "Rh1–H13": 1.96, "C12–H13": 1.18, "Rh1–C14": 2.22, "C12–C14": 1.47, "Rh1–H15": 2.0, "C14–H15": 1.18, "C14–C16": 1.51, "C2–C19": 1.5, "C16–C19": 1.55, "Rh1–C22": 2.2, "Rh1–C24": 2.23, "C22–C24": 1.44, "Rh1–C26": 2.24, "C24–C26": 1.42, "Rh1–C28": 2.24, "C26–C28": 1.44, "Rh1–C30": 2.22, "C22–C30": 1.43, "C28–C30": 1.43}, "bader_charge_e": 0.33, "bader_charges_e": {"Rh1": 0.43, "C2": -0.04, "C4": -0.05, "C6": 0.04, "C9": 0.05, "C12": -0.15, "C14": -0.24, "C16": 0.05, "C19": 0.05, "C22": -0.08, "C24": -0.07, "C26": -0.09, "C28": -0.07, "C30": -0.08}, "work_function_eV": {"the_layer_alone": 5.46, "with_it": 3.86}, "wavenumbers_cm-1": "189i 35 48 50 55 83 90 102 134 140 150 180 202 235 261 288 298 319 330 344 399 464 494 508 558 590 647 673 707 734 776 780 787 795 808 813 827 837 861 878 880 882 942 953 965 978 989 1000 1029 1034 1035 1061 1079 1104 1134 1169 1176 1203 1219 1240 1248 1271 1291 1307 1315 1319 1323 1338 1386 1389 1400 1410 1414 1423 1464 1595 2126 2221 2825 2899 2905 2947 2957 2961 2994 3011 3041 3042 3058 3100 3128 3144 3149", "to_the_nearest_spectators_Å": ["H11–H(l) 2.32", "H25–H(l) 2.44", "H25–H(l) 2.85"], "structure_Å": "Rh1 0.00 0.00 3.24; C2 1.95 0.96 5.11; H3 1.88 0.10 5.79; C4 0.91 1.84 5.11; H5 0.10 1.65 5.82; C6 0.80 3.11 4.32; H7 1.24 3.94 4.89; H8 -0.28 3.36 4.23; C9 1.40 3.09 2.91; H10 1.03 3.98 2.38; H11 2.50 3.20 2.92; C12 1.05 1.84 2.10; H13 -0.11 1.63 2.15; C14 1.84 0.61 2.17; H15 1.32 -0.38 1.78; C16 3.15 0.43 2.92; H17 3.32 -0.65 3.01; H18 3.99 0.82 2.32; C19 3.21 1.09 4.33; H20 4.03 0.59 4.88; H21 3.50 2.14 4.23; C22 -0.94 -1.99 3.14; H23 -0.81 -2.67 2.30; C24 -1.99 -1.01 3.26; H25 -2.76 -0.81 2.52; C26 -1.82 -0.34 4.50; H27 -2.45 0.46 4.89; C28 -0.69 -0.92 5.16; H29 -0.31 -0.64 6.14; C30 -0.14 -1.94 4.32; H31 0.72 -2.57 4.54; Rh(s) 0.75 2.30 0.03; Rh(s) 2.09 0.02 0.02; H(l) 3.43 3.88 0.91; H(l) -4.63 -0.78 0.94; H(l) -3.29 -3.12 0.93"}}, "notes": ["On the clean face, the reactants are still whole on both sides of the saddle, so it only changes how they're bound.", "In RPBE the reactant lies above the free molecule at this structure, so barriers and rates from that state mean little there."], "doubts": ["The barrier to getting through the layer from the gas has no estimate here, and may be what limits this step."], "run_times": ["a search for a fragment's layers with the learned potential PET-MAD (137 atoms): 1,607 s on 16 vCPUs (AMD EPYC).", "anneals by molecular dynamics, and relaxations with a learned potential, and not DFT (116 atoms): 69 s on one shared H100.", "relaxations with a learned potential, and not DFT (116 atoms): 1 s on one shared H100.", "rev-vdW-DF2 relaxation of a slab in our DFT code, 4 runs (116 atoms): 57 to 90 s each on 16 vCPUs (AMD EPYC).", "rev-vdW-DF2 single point on a slab in our DFT code, with a search for lower electronic states, 3 runs (116 atoms): 58 to 1,307 s each on 16 vCPUs (AMD EPYC, Intel Xeon).", "a search for a fragment's poses with the learned potential PET-MAD (131 atoms): 1,422 s on 16 vCPUs (AMD EPYC).", "a search for a step's saddles with the learned potential PET-MAD, 3 runs (131 to 147 atoms): 3,749 to 5,758 s each on 16 vCPUs (AMD EPYC).", "a search for a fragment's poses among spectators with the learned potential PET-MAD (147 atoms): 1,070 s on 16 vCPUs (AMD EPYC).", "rev-vdW-DF2 search for a saddle and its ends in our DFT code, with the learned potential PET-MAD choosing the steps, 2 runs (147 atoms): 2,269 to 7,468 s each on 16 vCPUs (AMD EPYC).", "r²SCAN+rVV10 single point on a slab in our DFT code, with a search for lower electronic states, 2 runs (116 to 147 atoms): 434 to 509 s each on 16 vCPUs (AMD EPYC).", "optB88-vdW single point on a slab in our DFT code, with a search for lower electronic states, 2 runs (116 to 147 atoms): 111 to 349 s each on 16 vCPUs (AMD EPYC, Intel Xeon).", "RPBE single point on a slab in our DFT code, with a search for lower electronic states, 2 runs (116 to 147 atoms): 178 to 204 s each on 16 vCPUs (Intel Xeon).", "rev-vdW-DF2 single point on a slab in our DFT code, with a search for lower electronic states (147 atoms): 622 s on 32 vCPUs (AMD EPYC).", "rev-vdW-DF2 force constants of an adsorbate by finite differences in our DFT code, 4 runs (147 atoms): 2,515 to 5,180 s each on 16 vCPUs (AMD EPYC, Intel Xeon).", "a run of our DFT code that needed more memory, 2 runs (147 atoms): 4,737 to 7,807 s each on 16 vCPUs (Intel Xeon).", "rev-vdW-DF2 force constants of an adsorbate by finite differences in our DFT code, 2 runs (147 atoms): 1,996 to 4,594 s each on 32 vCPUs (AMD EPYC, Intel Xeon)."]}